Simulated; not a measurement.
{"formula": "K2InP2S7", "space_group": "C2/m", "property": "infrared spectrum", "method": {"name": "r²SCAN+rVV10, from the harmonic vibrations at Γ and the Born charges, with the response to a field in r²SCAN", "program": "dft", "known_error": "In our tests of r²SCAN on 200 measured infrared and Raman lines of 41 crystals, half of the frequencies were within 1.6% and nine in ten within 7%, soft ones worst, but no intensity was compared with a measurement."}, "notes": ["By symmetry, the optical modes are 20Ag + 16Bg, seen in Raman spectra alone; and 14Au + 19Bu, seen in infrared spectra alone.", "Only a few kinds of bond are examined in naming a mode's motion, so it may also stretch others.", "The lines are at their harmonic, transverse frequencies. Stability away from Γ wasn't calculated. Intensities are areas, averaged over directions and for a mole of the formula as it's written. A relative one has the largest as 100, and is null where symmetry forbids the line. Brackets give the direction of the field that is absorbed. Only the main shares of the kinetic energy are given.", "The remaining notes are on the crystal's structure and ground state.", "The gap in r²SCAN+rVV10 is typically 20 to 30% too narrow, by our tests."], "values": {"infrared_active_lines": 33, "strongest_line_cm-1": 534, "its_intensity_km_per_mol": 1057, "total_intensity_km_per_mol": 3424, "highest_polar_longitudinal_frequency_cm-1": 636, "lines": [{"frequency_cm-1": 23, "symmetry": "Bg", "relative_intensity": null, "raman_active": true, "kinetic_energy": "S 64%, K 18%, In 18%"}, {"frequency_cm-1": 47, "symmetry": "Au (∥ b)", "relative_intensity": 0, "raman_active": false, "kinetic_energy": "S 60%, K 39%", "motion": "turns PS₄ groups"}, {"frequency_cm-1": 50, "symmetry": "Ag", "relative_intensity": null, "raman_active": true, "kinetic_energy": "S 58%, K 32%"}, {"frequency_cm-1": 54, "symmetry": "Bg", "relative_intensity": null, "raman_active": true, "kinetic_energy": "In 52%, S 29%, K 18%"}, {"frequency_cm-1": 63, "symmetry": "Bg", "relative_intensity": null, "raman_active": true, "kinetic_energy": "In 40%, S 40%"}, {"frequency_cm-1": 66, "symmetry": "Bu (⊥ b)", "relative_intensity": 0, "raman_active": false, "kinetic_energy": "S 52%, K 29%"}, {"frequency_cm-1": 69, "symmetry": "Au (∥ b)", "relative_intensity": 0, "raman_active": false, "kinetic_energy": "K 60%, S 23%, In 17%"}, {"frequency_cm-1": 76, "symmetry": "Bg", "relative_intensity": null, "raman_active": true, "kinetic_energy": "K 81%"}, {"frequency_cm-1": 76, "symmetry": "Bu (⊥ b)", "relative_intensity": 0, "raman_active": false, "kinetic_energy": "S 40%, In 28%, K 23%"}, {"frequency_cm-1": 80, "symmetry": "Bu (⊥ b)", "relative_intensity": 1, "raman_active": false, "kinetic_energy": "S 47%, K 26%, P 15%"}, {"frequency_cm-1": 86, "symmetry": "Ag", "relative_intensity": null, "raman_active": true, "kinetic_energy": "S 62%, K 32%"}, {"frequency_cm-1": 90, "symmetry": "Au (∥ b)", "relative_intensity": 0, "raman_active": false, "kinetic_energy": "K 65%, S 25%"}, {"frequency_cm-1": 91, "symmetry": "Bg", "relative_intensity": null, "raman_active": true, "kinetic_energy": "K 66%, S 21%"}, {"frequency_cm-1": 91, "symmetry": "Ag", "relative_intensity": null, "raman_active": true, "kinetic_energy": "K 54%, S 38%"}, {"frequency_cm-1": 93, "symmetry": "Au (∥ b)", "relative_intensity": 3, "raman_active": false, "kinetic_energy": "S 45%, K 36%"}, {"frequency_cm-1": 95, "symmetry": "Ag", "relative_intensity": null, "raman_active": true, "kinetic_energy": "K 72%, In 15%"}, {"frequency_cm-1": 96, "symmetry": "Bu (⊥ b)", "relative_intensity": 9, "raman_active": false, "kinetic_energy": "K 79%"}, {"frequency_cm-1": 99, "symmetry": "Bg", "relative_intensity": null, "raman_active": true, "kinetic_energy": "S 86%", "motion": "turns PS₃ groups"}, {"frequency_cm-1": 101, "symmetry": "Bu (⊥ b)", "relative_intensity": 3, "raman_active": false, "kinetic_energy": "S 52%, K 28%, P 19%"}, {"frequency_cm-1": 109, "symmetry": "Ag", "relative_intensity": null, "raman_active": true, "kinetic_energy": "In 49%, K 27%, S 18%"}, {"frequency_cm-1": 113, "symmetry": "Bg", "relative_intensity": null, "raman_active": true, "kinetic_energy": "S 45%, K 39%"}, {"frequency_cm-1": 120, "symmetry": "Au (∥ b)", "relative_intensity": 7, "raman_active": false, "kinetic_energy": "S 66%, K 27%"}, {"frequency_cm-1": 122, "symmetry": "Bu (⊥ b)", "relative_intensity": 12, "raman_active": false, "kinetic_energy": "S 44%, K 25%, In 18%"}, {"frequency_cm-1": 125, "symmetry": "Au (∥ b)", "relative_intensity": 16, "raman_active": false, "kinetic_energy": "S 56%, In 29%"}, {"frequency_cm-1": 127, "symmetry": "Ag", "relative_intensity": null, "raman_active": true, "kinetic_energy": "K 65%, S 30%"}, {"frequency_cm-1": 131, "symmetry": "Bu (⊥ b)", "relative_intensity": 3, "raman_active": false, "kinetic_energy": "S 56%, K 37%"}, {"frequency_cm-1": 134, "symmetry": "Bg", "relative_intensity": null, "raman_active": true, "kinetic_energy": "K 53%, S 41%"}, {"frequency_cm-1": 135, "symmetry": "Bu (⊥ b)", "relative_intensity": 0, "raman_active": false, "kinetic_energy": "S 63%"}, {"frequency_cm-1": 135, "symmetry": "Ag", "relative_intensity": null, "raman_active": true, "kinetic_energy": "S 72%, In 16%"}, {"frequency_cm-1": 138, "symmetry": "Au (∥ b)", "relative_intensity": 4, "raman_active": false, "kinetic_energy": "S 50%, K 41%"}, {"frequency_cm-1": 155, "symmetry": "Au (∥ b)", "relative_intensity": 1, "raman_active": false, "kinetic_energy": "S 96%", "motion": "turns PS₄ groups"}, {"frequency_cm-1": 161, "symmetry": "Bg", "relative_intensity": null, "raman_active": true, "kinetic_energy": "S 80%"}, {"frequency_cm-1": 161, "symmetry": "Ag", "relative_intensity": null, "raman_active": true, "kinetic_energy": "S 79%, P 16%"}, {"frequency_cm-1": 163, "symmetry": "Bu (⊥ b)", "relative_intensity": 2, "raman_active": false, "kinetic_energy": "S 81%", "motion": "bends PS₄ groups"}, {"frequency_cm-1": 167, "symmetry": "Ag", "relative_intensity": null, "raman_active": true, "kinetic_energy": "S 90%", "motion": "shifts PS₃ groups"}, {"frequency_cm-1": 176, "symmetry": "Bg", "relative_intensity": null, "raman_active": true, "kinetic_energy": "S 90%"}, {"frequency_cm-1": 183, "symmetry": "Ag", "relative_intensity": null, "raman_active": true, "kinetic_energy": "S 76%", "motion": "bends PS₄ groups"}, {"frequency_cm-1": 200, "symmetry": "Bu (⊥ b)", "relative_intensity": 4, "raman_active": false, "kinetic_energy": "S 58%, In 28%"}, {"frequency_cm-1": 216, "symmetry": "Ag", "relative_intensity": null, "raman_active": true, "kinetic_energy": "S 76%, P 23%"}, {"frequency_cm-1": 225, "symmetry": "Au (∥ b)", "relative_intensity": 11, "raman_active": false, "kinetic_energy": "S 86%"}, {"frequency_cm-1": 227, "symmetry": "Bg", "relative_intensity": null, "raman_active": true, "kinetic_energy": "S 80%, In 18%"}, {"frequency_cm-1": 239, "symmetry": "Bu (⊥ b)", "relative_intensity": 2, "raman_active": false, "kinetic_energy": "S 64%, P 34%", "motion": "bends PS₃ groups"}, {"frequency_cm-1": 249, "symmetry": "Bu (⊥ b)", "relative_intensity": 2, "raman_active": false, "kinetic_energy": "S 82%, P 16%", "motion": "bends PS₄ groups"}, {"frequency_cm-1": 252, "symmetry": "Au (∥ b)", "relative_intensity": 8, "raman_active": false, "kinetic_energy": "S 88%", "motion": "bends PS₃ groups"}, {"frequency_cm-1": 253, "symmetry": "Ag", "relative_intensity": null, "raman_active": true, "kinetic_energy": "S 90%", "motion": "bends PS₄ groups"}, {"frequency_cm-1": 275, "symmetry": "Au (∥ b)", "relative_intensity": 2, "raman_active": false, "kinetic_energy": "S 92%", "motion": "bends PS₄ groups"}, {"frequency_cm-1": 275, "symmetry": "Bg", "relative_intensity": null, "raman_active": true, "kinetic_energy": "S 76%, P 21%", "motion": "bends PS₃ groups"}, {"frequency_cm-1": 282, "symmetry": "Bg", "relative_intensity": null, "raman_active": true, "kinetic_energy": "S 82%", "motion": "bends PS₄ groups"}, {"frequency_cm-1": 288, "symmetry": "Ag", "relative_intensity": null, "raman_active": true, "kinetic_energy": "S 90%", "motion": "bends PS₃ groups"}, {"frequency_cm-1": 289, "symmetry": "Bg", "relative_intensity": null, "raman_active": true, "kinetic_energy": "S 85%", "motion": "bends PS₄ groups"}, {"frequency_cm-1": 299, "symmetry": "Au (∥ b)", "relative_intensity": 5, "raman_active": false, "kinetic_energy": "S 91%", "motion": "bends PS₄ groups"}, {"frequency_cm-1": 312, "symmetry": "Bu (⊥ b)", "relative_intensity": 5, "raman_active": false, "kinetic_energy": "S 77%", "motion": "bends PS₃ groups"}, {"frequency_cm-1": 319, "symmetry": "Ag", "relative_intensity": null, "raman_active": true, "kinetic_energy": "S 94%", "motion": "bends PS₄ groups"}, {"frequency_cm-1": 319, "symmetry": "Bu (⊥ b)", "relative_intensity": 15, "raman_active": false, "kinetic_energy": "S 85%", "motion": "bends PS₄ groups"}, {"frequency_cm-1": 368, "symmetry": "Ag", "relative_intensity": null, "raman_active": true, "kinetic_energy": "S 72%, P 28%", "motion": "bends PS₃ groups"}, {"frequency_cm-1": 412, "symmetry": "Ag", "relative_intensity": null, "raman_active": true, "kinetic_energy": "S 96%", "motion": "stretches P–S"}, {"frequency_cm-1": 414, "symmetry": "Bu (⊥ b)", "relative_intensity": 2, "raman_active": false, "kinetic_energy": "S 97%", "motion": "stretches P–S symmetrically"}, {"frequency_cm-1": 447, "symmetry": "Bu (⊥ b)", "relative_intensity": 6, "raman_active": false, "kinetic_energy": "S 76%, P 24%", "motion": "stretches P–S symmetrically"}, {"frequency_cm-1": 504, "symmetry": "Ag", "relative_intensity": null, "raman_active": true, "kinetic_energy": "P 57%, S 42%", "motion": "stretches P–S antisymmetrically"}, {"frequency_cm-1": 507, "symmetry": "Bu (⊥ b)", "relative_intensity": 19, "raman_active": false, "kinetic_energy": "P 58%, S 41%", "motion": "stretches P–S antisymmetrically"}, {"frequency_cm-1": 534, "symmetry": "Au (∥ b)", "relative_intensity": 100, "raman_active": false, "kinetic_energy": "P 61%, S 38%", "motion": "stretches P–S antisymmetrically"}, {"frequency_cm-1": 534, "symmetry": "Ag", "relative_intensity": null, "raman_active": true, "kinetic_energy": "P 66%, S 34%", "motion": "stretches P–S"}, {"frequency_cm-1": 546, "symmetry": "Bg", "relative_intensity": null, "raman_active": true, "kinetic_energy": "P 63%, S 36%", "motion": "stretches P–S antisymmetrically"}, {"frequency_cm-1": 549, "symmetry": "Bg", "relative_intensity": null, "raman_active": true, "kinetic_energy": "P 64%, S 35%", "motion": "stretches P–S antisymmetrically"}, {"frequency_cm-1": 567, "symmetry": "Au (∥ b)", "relative_intensity": 0, "raman_active": false, "kinetic_energy": "P 63%, S 37%", "motion": "stretches P–S antisymmetrically"}, {"frequency_cm-1": 608, "symmetry": "Bu (⊥ b)", "relative_intensity": 77, "raman_active": false, "kinetic_energy": "P 61%, S 39%", "motion": "stretches P–S antisymmetrically"}, {"frequency_cm-1": 613, "symmetry": "Ag", "relative_intensity": null, "raman_active": true, "kinetic_energy": "P 62%, S 38%", "motion": "stretches P–S antisymmetrically"}, {"frequency_cm-1": 625, "symmetry": "Bu (⊥ b)", "relative_intensity": 4, "raman_active": false, "kinetic_energy": "P 61%, S 39%", "motion": "stretches P–S antisymmetrically"}, {"frequency_cm-1": 633, "symmetry": "Ag", "relative_intensity": null, "raman_active": true, "kinetic_energy": "P 64%, S 36%", "motion": "stretches P–S antisymmetrically"}]}, "structure": {"cell": {"a": 14.069, "b": 10.632, "c": 8.605, "beta": 109.15}, "sites": [["K", "8j", 0.1713, 0.2157, 0.6592], ["In", "4g", 0, 0.3116, 0], ["P", "4i", 0.0625, 0, 0.9419], ["P", "4i", 0.3893, 0, 0.6801], ["S", "4i", 0.006, 0, 0.6989], ["S", "4i", 0.267, 0, 0.4805], ["S", "4i", 0.3575, 0, 0.9032], ["S", "8j", 0.029, 0.3378, 0.3077], ["S", "8j", 0.1467, 0.1563, 0.0374]], "relaxed_in": "r²SCAN+rVV10", "starting_structure": "a measured one from the Crystallography Open Database"}, "ground_state": {"method": "r²SCAN+rVV10", "program": "dft", "energy_above_hull_meV_per_atom": 0, "magnetic_order": "none"}, "notes_on_the_results": {"notes": ["The Born charges, as means over directions and each element's atoms, are 1.31 for K, 2.98 for In, 2.38 for P and −1.48 for S. A line's dipole needn't follow from the mean Born charges, since their principal values run from 1.81 to 4.12 for In, from 0.89 to 3.26 for P and from −2.66 to −0.69 for S."]}, "run_times": {"this_property": ["r²SCAN+rVV10 finite-difference Γ-point phonons with their ground state (24 atoms, 30 k-points): 5.9 min on 16 vCPUs (Intel Xeon).", "r²SCAN DFPT permittivity and Born charges with their ground state (24 atoms, 30 k-points, further k-points of its own for the field's response): 32 s on 16 vCPUs (AMD EPYC).", "Together these used 1.7 vCPU-hours."]}}